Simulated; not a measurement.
{"formula": "CaAgAu2", "space_group": "P4/mmm", "property": "plasma frequency and Fermi velocity", "method": {"name": "r²SCAN", "program": "The DFT code and BoltzTraP2 26.3.1", "known_error": "In our tests on 28 metals, its plasma frequencies missed the measured ones by 13% in the median and were mostly too high, most of all in the magnets Fe and FeSn, at 1.7 and 2.6 times the measured."}, "notes": ["BoltzTraP2 interpolated the bands from 224 irreducible k-points. The sums over the Fermi surface are at 300 K, without spin–orbit coupling. The plasma frequency is Drude's, unscreened. All electrons are taken to have one mean free path λ, which isn't calculated. Correlations that make electrons heavier are left out."], "values": {"plasma_frequency_eV": 5.92, "rms_fermi_velocity_1e5_m_per_s": 10.2, "resistivity_times_mean_free_path_1e-16_ohm_m2": 15.0, "lowest_plasma_frequency_eV": 5.74, "highest_plasma_frequency_eV": 6.26, "resistivity_times_mean_free_path_along_best_axis_1e-16_ohm_m2": 13.5, "resistivity_times_mean_free_path_along_worst_axis_1e-16_ohm_m2": 15.9}, "structure": {"cell": {"a": 3.589, "c": 6.312}, "sites": [["Ca", "1a", 0, 0, 0], ["Ag", "1b", 0, 0, 0.5], ["Au", "2h", 0.5, 0.5, 0.2738]], "relaxed_in": "r²SCAN", "starting_structure": "a calculated one from the Alexandria database"}, "ground_state": {"method": "r²SCAN", "program": "dft", "energy_above_hull_meV_per_atom": 81, "magnetic_order": "none"}, "notes_on_the_results": {"notes": ["The plasma frequency is 5.74 eV in the ab plane and 6.26 along c, with a root mean square of 5.92. On their own k-mesh, these sums have 0.26 states per eV and atom at the Fermi level.", "The resistivity times λ is 15.9 × 10⁻¹⁶ Ω m² in the ab plane and 13.5 along c, with a harmonic mean of 15.0."]}, "run_times": {"this_property": ["r²SCAN single point with band energies, 3 runs (4 atoms, 512 k-points): from 12 s (bands at 90 k-points) to 14 s (bands at 320 k-points) on 4 vCPUs (Intel Xeon), summing to 38 s.", "BoltzTraP2, band interpolation and Boltzmann transport, 2 runs (4 atoms, 3 bands): 6 s (90 irreducible k-points) and 6 s (224 irreducible k-points) on 4 vCPUs (AMD EPYC).", "Together these used 3.3 vCPU-minutes."]}}